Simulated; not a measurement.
{"formula": "Sc4ZrCo", "space_group": "C2/m", "property": "orbital make-up of the electronic states", "method": {"name": "r²SCAN, with Löwdin's projections of the states", "program": "our DFT code", "known_error": "In our tests on 61 crystals, our DFT code and VASP agreed within 0.05 eV on a centre and 1 point on a share nine times in ten, but another choice of orbitals often changes a share by 10 to 60% of itself, and typically moves a centre by 0.1 eV, or by 0.3 for an early metal's d and 0.7 for a metal's p."}, "notes": ["Our DFT code projects the states on free atoms' orbitals, made orthogonal by Löwdin's method, and our own script averages over energy, so counts and shares are approximate.", "A shell's centre is the mean energy of the middle 80% of its filled states, over all its element's atoms, and its marks are the means around their 10% and 90% points. Its count includes its share of the bonds, so a formally empty shell has one too.", "Energies are from the Fermi level, and states are counted down to −12 eV, or −17 for Sc 3d and Zr 4d. A shell may have gaps between its marks, so its centre is a mean and needn't be a level. Weight in a distant band can pull a mark far out, and the centre too.", "Densities of states are of both spins, and are converged to about 5%, except beside narrow peaks and in dips. Those at the Fermi level are averaged over about 0.1 eV, so beside a steep edge they take in its tail.", "The rest of the states lies in shells that aren't named, such as most elements' outer s, or in no orbital, as between the atoms. Most metals' empty p shells aren't projected on, so their neighbours' counts and shares take in part of that weight.", "The d shell of Sc is wide enough to take in part of the neighbours' states, so its weight in the filled states and at the Fermi level can be too high.", "The remaining notes are on the crystal's structure and ground state.", "r²SCAN puts the magnetic metals Cr, Fe and Co too low in energy beside many of their compounds, so one that has been made can seem unstable, most of all where that element is among its competing phases.", "r²SCAN can give a metal moments that are too large, or that the real one lacks, and can choose the wrong order."], "values": {"filled_shells": {"Sc 3d": {"electrons_per_atom": 1.9, "centre_eV": -1.19, "lower_mark_eV": -2.6, "upper_mark_eV": -0.2}, "Zr 4d": {"electrons_per_atom": 3.3, "centre_eV": -1.0, "lower_mark_eV": -2.3, "upper_mark_eV": -0.2}, "Co 3d": {"electrons_per_atom": 7.9, "centre_eV": -2.0, "lower_mark_eV": -2.9, "upper_mark_eV": -1.1}}, "states_at_the_fermi_level_per_eV_per_atom": 0.88, "mean_states_per_eV_per_atom_in_ranges_from_the_fermi_level": {"−1.5 to 0 eV": 1.26, "−0.3 to 0 eV": 1.02, "0 to 0.3 eV": 0.71, "0 to 1.5 eV": 1.17}, "shares_at_the_fermi_level_percent": {"Sc 3d": 56, "Zr 4d": 23, "Co 3d": 4, "the rest": 17}, "states_at_the_fermi_level_per_eV_per_atom_of_its_element": {"Sc 3d": 0.74, "Zr 4d": 1.24, "Co 3d": 0.22}}, "structure": {"cell": {"a": 11.097, "b": 3.271, "c": 7.613, "beta": 111.46}, "sites": [["Sc", "4i", 0.3337, 0, 0.2056], ["Sc", "4i", 0.3682, 0, 0.6352], ["Zr", "2a", 0, 0, 0], ["Co", "2c", 0, 0, 0.5]], "relaxed_in": "r²SCAN", "starting_structure": "a calculated one from the Alexandria database"}, "ground_state": {"method": "r²SCAN", "program": "our DFT code", "energy_above_hull_meV_per_atom": 57, "magnetic_order": "ferrimagnetic"}, "notes_on_the_results": {"notes": ["Within 1.5 eV of the Fermi level the density of states, per eV and atom and averaged over about 0.1 eV, is highest (1.88) at −1.40 eV. It stays above half of that from −2.58 to −0.03 eV, which reaches beyond those 1.5 eV. Within 1.5 eV of the Fermi level it is lowest (0.66) at +0.20 eV."]}, "run_times": {"this_property": ["Our DFT code, r²SCAN single point with density of states (6 atoms, 605 k-points, 4,410-point k-mesh for the density of states, spin-polarised): 4.7 min on 16 vCPUs (AMD EPYC)."]}}